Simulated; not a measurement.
{"series": "CH3* → CH2* + H* on CoSi(100)", "what_changes": "the layer that covers the face", "about": "These values are gathered from the members' own records, and the series may have further members that aren't given here. A pair of members is compared in the methods that have both. The methods disagree on it if two put it in opposite orders, each by more than any stated margin, and it's otherwise too close to tell if one is within that margin. Signs are counted likewise. A percentage is null where the mean size is within the margin. Agreement between methods doesn't show that they're right.", "quantities": [{"quantity": "the top above the reactants, in eV", "methods_and_checks": ["Plane-wave PAW DFT. rev-vdW-DF2 made the structures and vibrations, from starts that learned potentials proposed, and r²SCAN+rVV10, optB88-vdW and RPBE are single points on those structures. optB88-vdW is close kin to rev-vdW-DF2, so their agreement shows little. RPBE has no dispersion, so it binds large fragments too weakly, to the slab and to each other. A star marks what is adsorbed. Energies are electronic, with no zero-point energy unless they say so. PET-MAD ran with D3 dispersion. A covered cell keeps its whole layer, and no barrier to getting through that is counted. Against 15 barriers of small molecules on Ru, Rh, Ir and NiAl, derived from measurements (three are those of functionals that match molecular beams, one of them RPBE), the mean absolute error was 0.41 eV (46% of the mean size) in rev-vdW-DF2, 0.50 (55%) in r²SCAN+rVV10, 0.35 (39%) in optB88-vdW and 0.16 (18%) in RPBE. On average rev-vdW-DF2 put the 7 from the gas 0.56 eV (77%) too low, the 5 splittings on the surface 0.29 eV (31%) too low and the 3 recombinations 0.28 eV (22%) too high. In rev-vdW-DF2, 29 differences between them of over 0.2 eV (0.87 on average) were 58% off, and 86% had the right sign. So rev-vdW-DF2 missed our pass mark (0.2 eV and 25%, with differences under 50% off and 85% right in sign). RPBE met it. Trends between faces are barely tested. No measured case had a halogen, a precursor or a large ligand, or was on Mo or a silicide. That check is of clean faces. Among spectators only two values were checked, water's binding among O on Ru and CO's barrier to burning among O on Rh (with 0.44 of a layer, against the measured 0.5), and the mean absolute error was 0.18 eV (20% of the mean size) in rev-vdW-DF2, 0.33 (37%) in r²SCAN+rVV10, 0.18 (21%) in optB88-vdW and 0.27 (30%) in RPBE. These are too few for a pass."], "members": [{"member": "none", "rev-vdW-DF2": 0.5, "r²SCAN+rVV10": 0.57, "optB88-vdW": 0.53, "RPBE": 0.57}, {"member": "CH3*, 8 in the cell, or 6.8 a nm²", "note": "Its own record lists doubts. ", "rev-vdW-DF2": 0.43, "r²SCAN+rVV10": 0.44, "optB88-vdW": 0.46, "RPBE": 0.53}], "agreement": {"margin": 0.05, "all methods but RPBE": {"on_each_member's_sign": {"agree": 2, "disagree": 0}, "on_each_pair's_order": {"agree": 1, "disagree": 0}}, "all methods": {"on_each_member's_sign": {"agree": 2, "disagree": 0}, "on_each_pair's_order": {"agree": 0, "disagree": 0, "too_close_to_tell": 1}}, "r²SCAN+rVV10 against rev-vdW-DF2": {"on_each_member's_sign": {"agree": 2, "disagree": 0}, "on_each_pair's_order": {"agree": 1, "disagree": 0}, "mean_difference": 0.04, "mean_absolute_difference_as_percent_of_the_mean_size": 8.6, "mean_absolute_difference_in_changes_between_members_as_percent_of_their_mean_size": 85.7}, "optB88-vdW against rev-vdW-DF2": {"on_each_member's_sign": {"agree": 2, "disagree": 0}, "on_each_pair's_order": {"agree": 1, "disagree": 0}, "mean_difference": 0.03, "mean_absolute_difference_as_percent_of_the_mean_size": 6.5, "mean_absolute_difference_in_changes_between_members_as_percent_of_their_mean_size": 0.0}, "RPBE against rev-vdW-DF2": {"on_each_member's_sign": {"agree": 2, "disagree": 0}, "on_each_pair's_order": {"agree": 0, "disagree": 0, "too_close_to_tell": 1}, "mean_difference": 0.085, "mean_absolute_difference_as_percent_of_the_mean_size": 18.3, "mean_absolute_difference_in_changes_between_members_as_percent_of_their_mean_size": 42.9}}}]}